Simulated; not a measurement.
{"formula": "TiV12Mo6", "space_group": "P-1", "property": "magnetic ground state among collinear orders", "method": {"name": "r²SCAN", "program": "dft", "known_error": "On metals of V to Ni other than oxides and halides in our tests, it told rightly whether a magnet has a net moment or is an antiferromagnet in 82 of 96, made strong magnets' net moments 14% too large on average, and gave moments to 13 of 22 that have no magnetic order. Its competing phases and elements may have used any of our builds. Put on one zero, their energies agreed within 0.13 meV per atom in nine of ten, but about one magnetic run in fifty ended in another state."}, "notes": ["The moments are spins alone, and a site's is that within a sphere whose radius is about 0.4 of its atom's shortest bond.", "A label such as V1 counts that element's sites, in the structure's order.", "Moments that are too large can reverse the polarisation's sign, as they do in iron.", "In our tests r²SCAN made most magnetic metals' net moments too large, a few by over half. A weak moment can be several times too large, and even a large one may not be real."], "caution": "Some of these results are doubtful; see the notes after them.", "values": {"magnetic_order": "ferromagnetic", "kind_of_order_is_decided_in_this_method": true, "net_moment_μB_per_formula_unit": 0.91, "magnetisation_T": 0.04, "site_moments_μB": {"Ti": 0.16, "V1": 0.57, "V2": -0.05, "V3": -0.18, "V4": 0.17, "V5": 0.09, "V6": -0.25, "Mo1": -0.04, "Mo3": -0.05}, "spin_polarisation_at_fermi_level_percent": -1, "list_of_orders": [{"order": "parallel spins", "energy_meV_per_magnetic_atom": 0}, {"order": "spins opposed in all of the V1–V1 pairs at 4.96 Å (0.2 μB on only half of the V)", "energy_meV_per_magnetic_atom": 6.2}, {"order": "no moments", "energy_meV_per_magnetic_atom": 6.7}]}, "structure": {"cell": {"a": 5.078, "b": 6.766, "c": 7.929, "alpha": 84.52, "beta": 86.9, "gamma": 82.73}, "sites": [["Ti", "1a", 0, 0, 0], ["V", "2i", 0.0513, 0.3185, 0.7856], ["V", "2i", 0.1643, 0.9442, 0.3658], ["V", "2i", 0.2581, 0.58, 0.9509], ["V", "2i", 0.3221, 0.897, 0.7341], ["V", "2i", 0.4271, 0.525, 0.3127], ["V", "2i", 0.4853, 0.8349, 0.1008], ["Mo", "2i", 0.1033, 0.6358, 0.581], ["Mo", "2i", 0.2155, 0.2649, 0.1551], ["Mo", "2i", 0.3671, 0.2094, 0.5307]], "relaxed_in": "r²SCAN", "starting_structure": "a calculated one from the Alexandria database"}, "ground_state": {"method": "r²SCAN", "program": "dft", "energy_above_hull_meV_per_atom": 26}, "notes_on_the_results": {"notes": ["By their coarse meshes of k-points, the list's energies can be several meV off.", "The polarisation is averaged over about 0.1 eV, and is negative since it favours the minority spin.", "DFT often gives a metal weak moments that the real one lacks, so this one's may not be real.", "This is the lowest state found from 17 collinear starts. The list's distances and energies, per magnetic atom, are from rougher runs with fewer k-points, on the structure relaxed from parallel spins. The atoms that count as magnetic here are 1/6 of the V."]}}